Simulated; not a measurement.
{"formula": "Y2Rh2Si", "space_group": "C2/c", "property": "plasma frequency and Fermi velocity", "method": {"name": "r²SCAN", "program": "The DFT code and BoltzTraP2 26.3.1", "known_error": "In our tests on 28 metals, its plasma frequencies missed the measured ones by 13% in the median and were mostly too high, most of all in the magnets Fe and FeSn, at 1.7 and 2.6 times the measured."}, "notes": ["BoltzTraP2 interpolated the bands from 846 irreducible k-points. The sums over the Fermi surface are at 300 K, without spin–orbit coupling. The plasma frequency is Drude's, unscreened. All electrons are taken to have one mean free path λ, which isn't calculated. Correlations that make electrons heavier are left out."], "structure": {"cell": {"a": 9.87, "b": 5.412, "c": 7.47, "beta": 102.77}, "sites": [["Y", "8f", 0.1489, 0.1375, 0.1491], ["Rh", "8f", 0.1268, 0.3698, 0.5046], ["Si", "4e", 0, 0.6259, 0.25]], "relaxed_in": "r²SCAN", "starting_structure": "a calculated one from the Alexandria database"}, "values": {"plasma_frequency_eV": 2.93, "rms_fermi_velocity_1e5_m_per_s": 3.14, "resistivity_times_mean_free_path_1e-16_ohm_m2": 19.5, "lowest_plasma_frequency_eV": 2.08, "highest_plasma_frequency_eV": 3.8, "resistivity_times_mean_free_path_along_best_axis_1e-16_ohm_m2": 12.8, "resistivity_times_mean_free_path_along_worst_axis_1e-16_ohm_m2": 33.1}, "ground_state": {"method": "r²SCAN", "program": "dft", "energy_above_hull_meV_per_atom": 45, "magnetic_order": "none"}, "notes_on_the_results": {"notes": ["The plasma frequency is 3.80 eV at 5° from c, 2.66 along b and 2.08 at 5° from the normal to the bc plane, with a root mean square of 2.93. On their own k-mesh, these sums have 0.65 states per eV and atom at the Fermi level.", "The resistivity times λ is 12.8 × 10⁻¹⁶ Ω m² at 5° from c, 22.1 along b and 33.1 at 5° from the normal to the bc plane, with a harmonic mean of 19.5."]}, "run_times": {"this_property": ["r²SCAN single point with band energies, 5 runs (10 atoms, 240 k-points): from 13 s (bands at 113 k-points) to 21 s (bands at 846 k-points) on 16 vCPUs (AMD EPYC), summing to 83 s.", "BoltzTraP2, band interpolation and Boltzmann transport, 3 runs (10 atoms): from 3 s (6 bands, 113 irreducible k-points) to 5 s (5 bands, 846 irreducible k-points) on 4 vCPUs (AMD EPYC), summing to 11 s.", "Together these used 23 vCPU-minutes."]}}